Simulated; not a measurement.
{"formula": "Ge3O4", "space_group": "P4_2/mbc", "property": "point defect", "of": {"defect": "Ge vacancy", "site": ["Ge", "8h", 0.1479, 0.1674, 0]}, "method": {"name": "HSE06 supercell at one k-point, with the atoms held where r²SCAN left them after a search in PBEsol, and corrected for its size", "program": "VASP 6.6.1, with our DFT code for the band gap and the permittivities, and pydefect 0.10.1 for the correction"}, "notes": ["VASP then ran HSE06 on one of the defect's structures and on the perfect cell, with the atoms held. Those are the states that were stable in r²SCAN or might become so, and the hybrid hasn't tested any other charge. The valence-band top is the perfect cell's highest level, moved by r²SCAN's step from its k-point to the true top, and the gap of 3.2 eV is HSE06's by our DFT code.", "The remaining notes are on the crystal's structure and ground state.", "The gap in r²SCAN is typically 20 to 30% too narrow, by our tests."], "caution": "Some of these results are doubtful; see the notes after them.", "values": {"host_band_gap_eV": 3.18, "stable_charges": null, "transition_levels": [{"charges": "0/-1", "above_valence_band_eV": null, "below_conduction_band_eV": null}, {"charges": "-1/-2", "above_valence_band_eV": null, "below_conduction_band_eV": null}]}, "structure": {"cell": {"a": 8.042, "c": 5.641}, "sites": [["Ge", "4d", 0, 0.5, 0.25], ["Ge", "8h", 0.1479, 0.1674, 0], ["O", "8g", 0.3318, 0.8318, 0.25], ["O", "8h", 0.1023, 0.6203, 0]], "relaxed_in": "r²SCAN", "starting_structure": "a guess, made by putting other elements into another crystal's structure, and relaxing or resizing it with learned potentials"}, "ground_state": {"method": "r²SCAN", "program": "our DFT code", "energy_above_hull_meV_per_atom": 100, "magnetic_order": "none"}, "notes_on_the_results": {"notes": ["Charges from +2 to −2 were calculated, in a supercell of 56 atoms whose images lie 9.8 Å apart. There, at one mean-value k-point, away from Γ, VASP relaxed 16 defect structures with PBEsol, and then, with r²SCAN, the best at each charge that the defect held. A relaxation stops, often at its first step in the second functional, once it is predicted to gain under 4 meV more in the first or 8 meV in the second, and that gain is counted. One that runs out of steps may have up to 50 meV left. The size correction (after Kumagai and Oba) uses a static permittivity of 12.1 to 15.7 by axis. Of two sites it is on the one that is lowest at a charge of 0, by 1.97 eV in PBEsol. Its other charges were started only there, and on another site its levels may differ.", "As the Fermi level rises through the gap, the defect's charge seems to go from 0 to −1, then −2. (0/−1) isn't settled: at a charge of 0, a further hole may well be held like the one before it, but this method can't show by how much. (−1/−2) isn't settled: at a charge of −1, its hole might trap itself in so polar a crystal, and no distortion that would trap it was calculated. It isn't known whether the defect can turn positive.", "Counting from the valence-band top, the study from r²SCAN's energies, in the same gap, has (0/−1) not settled; (−1/−2) not settled. Not all of that study's levels are settled.", "At a charge of −2, its 3 nearest O (at first 1.94 to 2.04 Å away) move about 0.1 Å outwards.", "The study in r²SCAN has these doubts, which the hybrid hasn't tested. Two or more of the vacancy's holes can bond the anions around it in many ways, and the search began from few of those. In our tests on cations' vacancies a wider one lowered some states by over 1 eV, and changed the stable charges of 25 of 38, mostly by adding a positive one low in the gap. So at the charges that hold that many holes the energy may be too high, and a stable charge or a level may be missing or wrong. A separate search, for the crystal's doping limits, found this defect lower, with a formation energy at the valence-band top of 8.58 eV at a charge of −4, though perhaps on another site. So a stable charge or a level may be missing or wrong here.", "HSE06 often makes so wide a gap too narrow, by a few tenths of an eV or, in the widest, by over 2 eV, so levels may lie further from one edge or both than is given, and one just inside the true gap may be missed.", "The remaining notes are on the crystal's structure and ground state.", "Learned potentials relaxed some other structures of this formula and put them higher, and DFT didn't calculate them, so one may still be lower."], "on_the_method": {"known_error": "This sort of defect wasn't checked systematically, but donors' levels deeper than 0.1 eV were 0.3 eV from measured ones on average, and anion vacancies' 0.5 eV."}}, "run_times": {"this_property": ["Our DFT code, r²SCAN single point (28 atoms, 24 k-points): 11 s on 4 vCPUs (AMD EPYC).", "Our DFT code, HSE06 single point with band energies (28 atoms, 36 k-points, bands at 1 k-point): 1.9 min on 16 vCPUs (AMD EPYC).", "Our DFT code, r²SCAN single point with band energies (28 atoms, 54 k-points, bands at 4 k-points): 18 s on 4 vCPUs (AMD EPYC).", "Our DFT code, r²SCAN DFPT Γ-point phonons, permittivity and Born charges with their ground state (28 atoms, 48 k-points, further k-points of its own for the field's response): 1.8 min on 16 vCPUs (AMD EPYC).", "pydefect, finite-size charge corrections, 14 runs: 2 s each on 4 vCPUs (AMD EPYC), summing to 28 s.", "Its runs, timed or not, include those on the perfect crystal, and the semilocal search for the defect's structures."]}}